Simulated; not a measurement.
{"formula": "Ti2MnGe2", "space_group": "P4/mbm", "property": "relaxed structure and formation energy", "method": {"name": "r²SCAN", "program": "dft", "known_error": "On magnetic metals in our tests, it missed measured formation enthalpies by 0.08 eV per atom and volumes by 2% on average. Its competing phases and elements may have used any of our builds. Put on one zero, their energies agreed within 0.13 meV per atom in nine of ten, but about one magnetic run in fifty ended in another state."}, "notes": ["A learned potential took the relaxation's first steps, and DFT finished it. No distortion of lower symmetry was looked for, except any that an order of spins or orbitals brings, so the crystal may be unstable against one.", "The hull is built from a list of measured and predicted phases of these elements, in the same method. Most of those were relaxed by a learned potential and then loosely by DFT, which in a few left the potential's cell as it was.", "In our tests the cohesive energies of 22 transition metals missed by 0.4 eV per atom on average, and a compound carries its elements' errors in proportion.", "The states at the Fermi level are averaged over about 0.1 eV.", "The formation energy is relative to ω-Ti (lower in r²SCAN than its usual form), antiferromagnetic δ-Mn (lower in r²SCAN than its usual form) and diamond Ge.", "Our list of phases has no other structure of this formula, so none was compared.", "r²SCAN can give a metal moments that are too large, or that the real one lacks, and can choose the wrong order."], "structure": {"cell": {"a": 6.53, "c": 3.656}, "sites": [["Ti", "4g", 0.1698, 0.6698, 0], ["Mn", "2b", 0, 0, 0.5], ["Ge", "4h", 0.3654, 0.8654, 0.5]], "relaxed_in": "r²SCAN", "before_relaxation": {"source": "a calculated one from the Alexandria database", "space_group": "P4/mbm", "cell": {"a": 6.406, "c": 3.732}, "sites": [["Ti", "4g", 0.167, 0.667, 0], ["Mn", "2b", 0, 0, 0.5], ["Ge", "4h", 0.3602, 0.8602, 0.5]]}}, "values": {"formation_energy_eV_per_atom": -0.56, "energy_above_hull_meV_per_atom": 54, "cohesive_energy_eV_per_atom": 4.63, "band_gap_eV": 0.0, "states_at_fermi_level_per_eV_per_atom": 0.5, "unenhanced_sommerfeld_coefficient_mJ_per_K2_per_mol_of_atoms": 1.19, "density_g_per_cm3": 6.31, "volume_Å3_per_atom": 15.59, "magnetic_order": "ferromagnetic", "kind_of_order_is_decided_in_this_method": true, "net_moment_μB_per_formula_unit": 2.19, "dimensions_of_bonding": 3, "is_polar": false, "nearest_neighbours_Å": {"Ge–Ge": 2.49, "Mn–Ge": 2.54, "Ti–Ge": 2.57}, "neighbours": {"Ti": "6 Ge (2 at 2.57 and 4 at 2.71 Å), 4 Mn at 3.04 Å and 5 Ti (1 at 3.14 and 4 at 3.43 Å)", "Mn": "4 Ge at 2.54 Å and 8 Ti at 3.04 Å [distorted cuboctahedron]", "Ge": "1 Ge at 2.49 Å, 2 Mn at 2.54 Å and 6 Ti (2 at 2.57 and 4 at 2.71 Å)"}, "shortest_distances_of_other_pairs_Å": {"Mn–Mn": 3.66}, "lowest_mixture_of_other_formulas": [{"formula": "TiMnGe", "space_group": "P-62m", "share_of_atoms": 0.6, "formation_energy_eV_per_atom": -0.582, "structure_is_from": "the Materials Project"}, {"formula": "Ti5Ge4", "space_group": "Pnma", "share_of_atoms": 0.36, "formation_energy_eV_per_atom": -0.737, "structure_is_from": "the Materials Project"}, {"formula": "Ge", "share_of_atoms": 0.04}], "energy_above_that_mixture_meV_per_atom": 54}, "run_times": {"relaxation_and_ground_state": ["The learned potential PET-OMat, first guess at the structure, which DFT may not use (10 atoms): 16 s on 4 vCPUs (AMD EPYC).", "r²SCAN single point, 2 runs (10 atoms, spin-polarised): 15 s (54 k-points) and 48 s (300 k-points, light settings) on 4 vCPUs (AMD EPYC).", "r²SCAN relaxation, 2 runs (spin-polarised, 5 steps): 15 s (10 atoms, 224 k-points) and 36 s (20 atoms, 112 k-points) on 16 vCPUs (AMD EPYC).", "r²SCAN single point, 5 runs (10 atoms, spin-polarised, light settings): from 18 s (300 k-points) to 22 s (384 k-points) on 4 vCPUs (AMD EPYC), summing to 97 s.", "r²SCAN single point, 9 runs (spin-polarised): from 10 s (10 atoms, 576 k-points) to 44 s (20 atoms, 288 k-points) on 16 vCPUs (AMD EPYC), summing to 3.6 min.", "r²SCAN single point with band energies (10 atoms, 576 k-points, bands at 158 k-points, spin-polarised): 17 s on 16 vCPUs (AMD EPYC).", "Together these used 87 vCPU-minutes."]}}